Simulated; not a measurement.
{"formula": "TaCoIrPt", "space_group": "Pmmm", "property": "magnetic ground state among collinear orders", "method": {"name": "r²SCAN", "program": "dft", "known_error": "On metals of V to Ni other than oxides and halides in our tests, it told rightly whether a magnet has a net moment or is an antiferromagnet in 82 of 96, made strong magnets' net moments 14% too large on average, and gave moments to 13 of 22 that have no magnetic order. Its competing phases and elements may have used any of our builds. Put on one zero, their energies agreed within 0.13 meV per atom in nine of ten, but about one magnetic run in fifty ended in another state."}, "notes": ["The moments are spins alone, and a site's is that within a sphere whose radius is about 0.4 of its atom's shortest bond.", "The values with spin–orbit coupling rest on a further run, with no atom moved and the spins started along c. All the others leave it out.", "r²SCAN puts the magnetic metals Cr, Fe and Co too low in energy beside many of their compounds, so one that has been made can seem unstable, most of all where that element is among its competing phases.", "Plain r²SCAN's moments in the antiferromagnetic metals that we tested were about right where the measured ones are large, but 1 to 2 μB too high where those are about 2 μB or less. Plain r²SCAN also gives moments, small or large, to many metals that have no magnetic order."], "caution": "Some of these results are doubtful; see the notes after them.", "structure": {"cell": {"a": 3.82, "b": 3.815, "c": 3.928}, "sites": [["Ta", "1a", 0, 0, 0], ["Co", "1d", 0.5, 0, 0.5], ["Ir", "1f", 0.5, 0.5, 0], ["Pt", "1g", 0, 0.5, 0.5]], "relaxed_in": "r²SCAN", "starting_structure": "a calculated one from the Alexandria database"}, "values": {"magnetic_order": "antiferromagnetic", "kind_of_order_is_decided_in_this_method": true, "net_moment_μB_per_formula_unit": 0.0, "site_moments_μB": {"Co": [1.59, -1.59]}, "with_spin_orbit": {"sizes_of_spin_moments_μB": {"Co": 1.57}}, "without_it_on_the_same_k_points": {"sizes_of_spin_moments_μB": {"Co": 1.59}}, "list_of_orders": [{"order": "the ground state's order (spins opposed in none of the Co–Co pairs at 3.80 Å, all at 3.82 Å and none at 3.92 Å)", "energy_meV_per_magnetic_atom": -62}, {"order": "parallel spins (1.3 μB on Co)", "energy_meV_per_magnetic_atom": 0}, {"order": "spins opposed in all of the Co–Co pairs at 3.80 Å, all at 3.82 Å and none at 3.92 Å", "energy_meV_per_magnetic_atom": 9.9}, {"order": "spins opposed in none of the Co–Co pairs at 3.80 Å, all at 3.82 Å and all at 3.92 Å", "energy_meV_per_magnetic_atom": 24}]}, "ground_state": {"method": "r²SCAN", "program": "dft", "energy_above_hull_meV_per_atom": 25}, "notes_on_the_results": {"notes": ["By their coarse meshes of k-points, the list's energies can be several meV off.", "Spins are opposed in half of the Co–Co pairs at 3.82 Å and in none at 3.93 Å. The spins form alternating (010) layers, 3.8 Å apart.", "This is the lowest state found from nine collinear starts. The list's distances and energies, per Co, are from rougher runs with fewer k-points, on the structure relaxed from parallel spins. With the two compared states relaxed and with the full k-points, this state lies 66 meV per Co below parallel spins. The list leaves out further states, from +39 up."]}}